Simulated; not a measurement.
{"material": "amorphous SiO₂/largely crystalline HfO₂ with an oxide layer of 50% Tm and 50% Zr", "family": "dipole layers between amorphous silica and largely crystalline hafnia", "design": {"dopant": "Tm", "codopant": "Zr", "share": 50}, "added_cations_1e14_per_cm2": {"Tm": 3.63, "Zr": 3.63}, "method": "Learned potentials made this structure. NEP89 quenched the two films, and PET-MAD relaxed them, and then, with every mass set to 25 u, melted the middle of the stack at 5000 K, held it at 3200 K for 4.5 ps, cooled it to 1400 K in 9 ps and then to 100 K, and relaxed it. r²SCAN in our DFT code at 500 eV (PAW, Γ point, dipole correction) then relaxed it for up to 12 steps, towards 0.12 eV/Å. Atoms tagged 0 stayed where the potentials put them, and those tagged 2 moved as one body. The undoped stacks' and crystalline oxides' values were calculated beforehand in our DFT code, with the same PAW files. A threshold shift is the vacuum step of a blank, which is the same stack with a layer of HfO₂, less this stack's. The learned potential is poor for open 4f shells, so it melted Lu in place of Tm, and only the DFT relaxation tells the two apart. There Tm is trivalent, with its 4f electrons held in the core, so their levels are left out of the gap.", "check_against_measurements": "This method missed its check: for six elements, differences between mean shifts were 0.32 V off, where 0.25 was allowed and predicting no change gives 0.44. That supports a large change's direction, and not its size. The other quantities are unchecked. No measured shift was compared for Tm. No measured shift was compared for Zr.", "limits": "There is no silicon channel, gate metal or fixed charge, and the layer was put at the interface by hand. The potentials have no explicit long-range electrostatics. PET-MAD's energies favour large dipoles more than r²SCAN's do, so it probably exaggerates differences between layers. The slab's free faces can set its gap. The melt's height is fixed by an assumed volume for each oxide, which the added thickness mostly repeats.", "note": "This is one small glass. Its step scatters from glass to glass by 0.6 to 1.2 V, depending on the layer, so only the mean of many is a prediction. A state's shares are as our DFT code divides it among the atoms, and another division would give other shares.", "caution": "Some of these results are doubtful; see the notes after them.", "zero_of_the_shifts": "The blank only adds HfO₂ to HfO₂, which should shift nothing, yet its vacuum step lies 0.26 ± 0.05 V from that of the stack with no layer, for an unknown cause. So the zero of these shifts is unsure by about that much, and those from the blank were mostly more negative than the measured ones. This layer's mean shift is negative from the blank and positive from the stack with no layer, so the calculation doesn't show which way it moves a threshold.", "threshold_shift_of_all_cells_V": {"mean": -0.135, "standard_error": 0.071, "cells": 128, "mean_from_the_stack_with_no_layer": 0.13}, "r2SCAN": {"vacuum_step_hafnia_less_silica_eV": -1.809, "slab_gap_eV": 3.852, "highest_filled_state_shares": {"O": 0.94, "Si": 0.01, "Hf": 0.01, "Zr": 0.01, "Tm": 0.03}, "lowest_empty_state_shares": {"O": 0.39, "Si": 0.0, "Hf": 0.61, "Zr": 0.0, "Tm": 0.0}, "threshold_shift_V": 1.013, "largest_force_left_eV_per_angstrom": 0.086, "dopants": {"Tm": {"effective_coordination_number": 4.57, "oxygen_bond_angstrom": 2.163, "share_of_its_oxygens_on_Si": 0.43, "share_of_its_oxygens_on_Hf": 0.21}, "Zr": {"effective_coordination_number": 4.95, "oxygen_bond_angstrom": 2.046, "share_of_its_oxygens_on_Si": 0.29, "share_of_its_oxygens_on_Hf": 0.41}}, "Si_O_Si_bridges": 42, "oxygens_on_one_Si": 12, "O_O_bonds": 0}, "structure_from_the_learned_potentials": {"cell_angstrom": [10.5, 10.5, 29.0], "elements": "O Si O O Si O O O Si O O O Si Si O O Si O O Si Si Si O O O O O O O Si Si O O Si O Si Si O Si O O O O O O O Si O O Si O Si O Si O Si O O O Si O O O Si O O Si Si O O O O O O Hf O O Hf O Hf O Hf O O Hf O O O O O O Hf O O Hf Hf O O Hf O Hf O O O O O O Hf Hf Hf O Hf O Hf Hf O Hf O O O O Hf O O O Hf Hf O O Hf O O O Hf O O Hf O O O Hf O O O O Zr O O Tm O O O O O Zr Tm O Zr O O Zr O O Tm Tm O", "tags": "1110100111100111100000000110110111001101000010001111101001101001000010112221222212112121221121211111221121111122211211221122122112221211122212211111111111111111111111", "positions_angstrom": [[6.245, 9.569, 11.775], [9.767, 1.151, 14.44], [5.93, 6.077, 9.15], [5.727, 4.44, 7.313], [6.08, 8.079, 11.057], [9.86, 3.636, 5.914], [4.069, 10.345, 7.652], [9.208, 9.686, 10.473], [10.209, 0.098, 11.402], [6.841, 3.721, 9.585], [5.953, 6.966, 12.217], [3.89, 1.062, 5.31], [5.192, 7.603, 6.098], [6.334, 0.694, 11.959], [0.984, 5.76, 10.596], [3.172, 5.906, 9.226], [1.657, 6.513, 9.311], [2.062, 2.992, 5.662], [9.553, 6.292, 6.072], [6.739, 4.906, 8.471], [4.602, 10.347, 6.107], [10.162, 10.208, 6.54], [0.714, 2.523, 7.85], [4.682, 3.587, 5.226], [3.867, 2.398, 7.568], [2.32, 7.388, 12.167], [2.359, 1.403, 12.473], [0.279, 1.008, 5.742], [8.722, 2.091, 8.875], [8.5, 8.69, 9.398], [3.622, 2.554, 5.949], [1.784, 8.107, 9.717], [4.859, 1.347, 11.829], [1.278, 8.846, 16.562], [6.201, 0.14, 6.275], [4.479, 6.776, 8.941], [2.1, 8.681, 11.233], [0.268, 1.295, 10.391], [4.22, 1.172, 8.594], [3.215, 1.252, 9.831], [7.399, 4.626, 5.338], [4.439, 8.884, 5.4], [8.222, 4.952, 7.785], [5.248, 6.187, 5.303], [5.83, 1.389, 8.959], [1.017, 6.368, 7.779], [5.783, 4.693, 5.721], [9.318, 7.638, 8.407], [0.041, 6.35, 13.041], [1.398, 6.018, 12.199], [5.673, 7.936, 15.065], [3.366, 0.838, 11.403], [9.682, 0.696, 12.821], [8.778, 4.847, 6.238], [7.494, 7.817, 10.301], [7.301, 9.563, 6.777], [8.658, 9.953, 5.998], [2.232, 4.932, 12.993], [3.34, 9.702, 11.387], [10.303, 7.266, 7.163], [7.373, 1.448, 10.984], [10.142, 0.188, 8.094], [4.367, 7.405, 7.468], [7.206, 2.138, 9.522], [7.586, 9.566, 8.38], [0.325, 8.695, 6.509], [10.347, 1.604, 8.861], [0.586, 2.57, 6.234], [0.683, 0.923, 15.153], [6.732, 8.081, 6.375], [0.845, 9.523, 11.796], [4.782, 7.969, 10.052], [8.721, 9.336, 21.76], [5.222, 6.613, 21.959], [1.723, 8.087, 23.345], [6.991, 5.278, 20.156], [3.464, 1.691, 23.769], [10.469, 0.251, 22.239], [5.215, 4.084, 21.762], [10.469, 5.5, 22.246], [7.015, 2.747, 16.219], [5.224, 8.086, 23.35], [3.308, 10.425, 20.202], [10.386, 5.194, 19.986], [6.97, 0.249, 22.246], [3.352, 7.783, 19.734], [6.968, 1.689, 23.774], [5.857, 0.317, 19.324], [10.472, 9.382, 23.712], [1.72, 6.612, 21.957], [5.378, 4.643, 14.22], [8.766, 3.776, 19.639], [1.718, 1.363, 21.953], [1.859, 2.042, 18.27], [8.716, 2.836, 23.35], [1.76, 9.009, 19.566], [4.628, 0.196, 14.87], [1.763, 5.076, 18.212], [7.009, 1.322, 17.824], [5.111, 2.42, 17.965], [1.716, 2.835, 23.346], [6.975, 9.382, 23.722], [5.319, 7.735, 17.963], [8.588, 0.094, 18.549], [3.471, 6.943, 23.769], [3.732, 9.797, 17.948], [3.525, 5.125, 20.055], [5.292, 3.804, 19.621], [10.454, 1.173, 18.46], [3.519, 6.298, 18.169], [10.468, 1.688, 23.77], [3.47, 5.5, 22.244], [8.721, 6.613, 21.958], [3.697, 1.234, 18.634], [1.824, 3.716, 19.694], [8.719, 1.366, 21.957], [10.469, 6.258, 18.198], [0.094, 10.419, 20.111], [3.474, 9.385, 23.72], [10.473, 6.94, 23.773], [10.48, 2.636, 19.908], [8.896, 8.937, 19.618], [5.227, 9.333, 21.764], [5.22, 1.362, 21.96], [5.342, 5.212, 18.17], [8.723, 8.086, 23.347], [6.969, 5.498, 22.247], [10.255, 5.5, 16.266], [0.113, 7.836, 19.75], [3.469, 0.249, 22.243], [6.959, 4.131, 23.724], [1.726, 9.334, 21.759], [0.947, 9.963, 17.748], [5.216, 2.837, 23.348], [6.979, 8.154, 19.89], [3.591, 2.654, 20.07], [5.05, 9.038, 19.592], [8.71, 4.085, 21.766], [6.974, 6.939, 23.774], [1.716, 4.084, 21.763], [6.954, 6.538, 18.563], [10.462, 4.131, 23.72], [3.465, 4.134, 23.72], [6.324, 10.284, 16.682], [0.035, 8.273, 15.753], [9.64, 6.811, 14.697], [1.663, 7.655, 17.709], [9.457, 2.766, 14.624], [7.134, 9.756, 14.67], [3.515, 2.735, 15.147], [6.776, 1.031, 13.472], [7.08, 2.693, 19.59], [3.494, 6.266, 16.221], [8.072, 7.871, 14.08], [4.528, 9.167, 16.162], [2.6, 0.944, 14.472], [8.011, 5.405, 14.911], [6.412, 6.422, 14.038], [8.721, 0.325, 15.34], [2.506, 9.287, 15.616], [8.742, 3.872, 16.058], [9.084, 2.522, 17.765], [8.477, 5.045, 18.058], [3.32, 4.781, 14.737], [5.575, 2.429, 14.705], [8.722, 7.545, 18.09]]}, "structure_after_r2SCAN": {"cell_angstrom": [10.5, 10.5, 29.0], "elements": "O Si O O Si O O O Si O O O Si Si O O Si O O Si Si Si O O O O O O O Si Si O O Si O Si Si O Si O O O O O O O Si O O Si O Si O Si O Si O O O Si O O O Si O O Si Si O O O O O O Hf O O Hf O Hf O Hf O O Hf O O O O O O Hf O O Hf Hf O O Hf O Hf O O O O O O Hf Hf Hf O Hf O Hf Hf O Hf O O O O Hf O O O Hf Hf O O Hf O O O Hf O O Hf O O O Hf O O O O Zr O O Tm O O O O O Zr Tm O Zr O O Zr O O Tm Tm O", "tags": "1110100111100111100000000110110111001101000010001111101001101001000010112221222212112121221121211111221121111122211211221122122112221211122212211111111111111111111111", "positions_angstrom": [[6.23, 9.46, 11.793], [9.543, 0.885, 14.423], [5.923, 6.069, 9.156], [5.727, 4.44, 7.313], [6.057, 8.0, 10.999], [9.86, 3.636, 5.914], [4.069, 10.345, 7.652], [9.206, 9.619, 10.452], [10.192, 0.023, 11.369], [6.841, 3.712, 9.587], [5.808, 6.797, 12.033], [3.89, 1.062, 5.31], [5.192, 7.603, 6.098], [6.321, 0.599, 11.91], [0.914, 5.715, 10.468], [3.185, 5.89, 9.228], [1.67, 6.497, 9.272], [2.062, 2.992, 5.662], [9.553, 6.292, 6.072], [6.739, 4.906, 8.471], [4.602, 10.347, 6.107], [10.162, 10.208, 6.54], [0.714, 2.523, 7.85], [4.682, 3.587, 5.226], [3.867, 2.398, 7.568], [2.214, 7.276, 12.144], [2.297, 1.353, 12.4], [0.279, 1.008, 5.742], [8.719, 2.088, 8.866], [8.482, 8.657, 9.379], [3.622, 2.554, 5.949], [1.808, 8.084, 9.701], [4.838, 1.267, 11.838], [1.003, 8.468, 16.32], [6.201, 0.14, 6.275], [4.479, 6.776, 8.941], [2.087, 8.603, 11.234], [0.228, 1.255, 10.398], [4.22, 1.172, 8.594], [3.21, 1.176, 9.826], [7.399, 4.626, 5.338], [4.439, 8.884, 5.4], [8.222, 4.952, 7.785], [5.248, 6.187, 5.303], [5.823, 1.391, 8.951], [1.017, 6.368, 7.779], [5.783, 4.693, 5.721], [9.318, 7.638, 8.407], [-0.127, 6.194, 12.843], [1.271, 5.912, 12.071], [5.443, 7.583, 14.849], [3.343, 0.758, 11.39], [9.6, 0.493, 12.801], [8.778, 4.847, 6.238], [7.486, 7.77, 10.277], [7.301, 9.563, 6.777], [8.658, 9.953, 5.998], [2.051, 4.739, 12.788], [3.329, 9.619, 11.442], [10.303, 7.266, 7.163], [7.349, 1.38, 10.949], [10.142, 0.188, 8.094], [4.367, 7.405, 7.468], [7.206, 2.129, 9.507], [7.586, 9.566, 8.38], [0.325, 8.695, 6.509], [10.347, 1.604, 8.861], [0.586, 2.57, 6.234], [0.426, 0.696, 15.234], [6.732, 8.081, 6.375], [0.849, 9.477, 11.785], [4.773, 8.016, 9.985], [8.415, 8.905, 21.474], [4.915, 6.182, 21.673], [1.416, 7.656, 23.059], [6.684, 4.873, 19.876], [3.157, 1.261, 23.483], [10.162, -0.18, 21.953], [4.908, 3.653, 21.476], [10.162, 5.069, 21.96], [6.712, 2.415, 15.997], [4.918, 7.656, 23.063], [3.006, 10.023, 19.918], [10.096, 4.777, 19.717], [6.663, -0.182, 21.96], [3.063, 7.395, 19.464], [6.661, 1.258, 23.488], [5.566, -0.067, 19.072], [10.165, 8.952, 23.426], [1.413, 6.182, 21.671], [5.026, 4.332, 14.038], [8.478, 3.359, 19.364], [1.412, 0.932, 21.667], [1.573, 1.661, 17.999], [8.409, 2.405, 23.064], [1.457, 8.616, 19.31], [4.366, -0.172, 14.587], [1.476, 4.682, 17.928], [6.736, 0.938, 17.554], [4.823, 2.022, 17.698], [1.41, 2.404, 23.06], [6.668, 8.952, 23.436], [5.035, 7.352, 17.7], [8.296, -0.289, 18.287], [3.165, 6.512, 23.483], [3.458, 9.413, 17.666], [3.221, 4.717, 19.777], [4.998, 3.398, 19.332], [10.165, 0.787, 18.134], [3.231, 5.933, 17.926], [10.162, 1.257, 23.484], [3.163, 5.069, 21.958], [8.414, 6.183, 21.672], [3.401, 0.846, 18.355], [1.525, 3.302, 19.403], [8.412, 0.935, 21.671], [10.187, 5.874, 17.949], [-0.206, 10.017, 19.824], [3.167, 8.954, 23.434], [10.166, 6.51, 23.487], [10.185, 2.217, 19.622], [8.606, 8.546, 19.329], [4.92, 8.903, 21.478], [4.913, 0.931, 21.674], [5.041, 4.826, 17.896], [8.416, 7.656, 23.061], [6.662, 5.068, 21.961], [9.972, 5.17, 16.022], [-0.186, 7.429, 19.483], [3.162, -0.182, 21.957], [6.653, 3.7, 23.437], [1.419, 8.903, 21.473], [0.677, 9.564, 17.514], [4.909, 2.406, 23.062], [6.691, 7.756, 19.625], [3.3, 2.251, 19.797], [4.762, 8.655, 19.312], [8.404, 3.655, 21.479], [6.667, 6.508, 23.488], [1.41, 3.653, 21.477], [6.656, 6.16, 18.302], [10.155, 3.7, 23.434], [3.158, 3.703, 23.434], [6.027, 9.908, 16.434], [-0.256, 7.96, 15.501], [9.366, 6.491, 14.47], [1.37, 7.266, 17.446], [9.23, 2.491, 14.492], [6.9, 9.439, 14.437], [3.209, 2.363, 15.052], [6.732, 0.876, 13.429], [6.784, 2.297, 19.322], [3.23, 6.012, 15.977], [7.811, 7.542, 13.873], [4.247, 8.784, 15.885], [2.304, 0.58, 14.336], [7.72, 5.073, 14.669], [6.126, 6.066, 13.818], [8.481, 0.001, 15.248], [2.214, 8.93, 15.362], [8.406, 3.565, 15.869], [8.782, 2.151, 17.512], [8.185, 4.668, 17.807], [2.956, 4.422, 14.609], [5.252, 2.124, 14.488], [8.425, 7.16, 17.813]]}, "notes_on_the_results": {"known_limit": "Where our DFT code holds a lanthanide's 4f shell in the core, it uses pslibrary's PAW files with an added f projector. That projector was set by agreement with VASP, so a repeat in VASP isn't wholly independent. "}, "run_times": ["melt and quench of 2 cells with the learned potential PET-MAD, 64 runs (166 atoms): 2,627 to 6,850 s each on 4 vCPUs (AMD EPYC, Intel Xeon).", "r²SCAN relaxation in our DFT code, 128 runs (166 atoms): 137 to 1,995 s each on 16 vCPUs (AMD EPYC, Intel Xeon).", "HSE06 single point in our DFT code, 4 runs (166 atoms): 693 to 1,357 s each on 16 vCPUs (AMD EPYC, Intel Xeon)."]}